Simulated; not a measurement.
{"formula": "Co4ZnGa3", "space_group": "R-3m", "property": "relaxed structure and formation energy", "method": {"name": "r²SCAN", "program": "dft", "known_error": "On magnetic metals in our tests, it missed measured formation enthalpies by 0.08 eV per atom and volumes by 2% on average. Its competing phases and elements may have used any of our builds. Put on one zero, their energies agreed within 0.13 meV per atom in nine of ten, but about one magnetic run in fifty ended in another state."}, "notes": ["A learned potential took the relaxation's first steps, and DFT finished it. No distortion of lower symmetry was looked for, except any that an order of spins or orbitals brings, so the crystal may be unstable against one.", "The hull is built from a list of measured and predicted phases of these elements, in the same method. Most of those were relaxed by a learned potential and then loosely by DFT, which in a few left the potential's cell as it was.", "In our tests the cohesive energies of 22 transition metals missed by 0.4 eV per atom on average, and a compound carries its elements' errors in proportion.", "The states at the Fermi level are averaged over about 0.1 eV.", "A label such as Co1 counts that element's sites, in the structure's order.", "The formation energy is relative to ferromagnetic fcc Co (lower in r²SCAN than its usual form), hcp Zn and α-Ga.", "r²SCAN puts the magnetic metals Cr, Fe and Co too low in energy beside many of their compounds, so one that has been made can seem unstable, most of all where that element is among its competing phases. In our tests, the formation energies of CoSb, Co₂P, Zr₂Co, HfCo₂, FeGe, FeSi and Cr₃Si lay about 0.1 to 0.2 eV per atom above measured ones, but those of Pt's alloys with Cr or Fe (CrPt₃, FePt, FePt₃ and Fe₃Pt) lay about as far below."], "caution": "Some of these results are doubtful; see the notes after them.", "values": {"formation_energy_eV_per_atom": -0.134, "energy_above_hull_meV_per_atom": 22, "cohesive_energy_eV_per_atom": 3.75, "band_gap_eV": 0.0, "states_at_fermi_level_per_eV_per_atom": 0.29, "unenhanced_sommerfeld_coefficient_mJ_per_K2_per_mol_of_atoms": 0.69, "density_g_per_cm3": 9.15, "volume_Å3_per_atom": 11.58, "magnetic_order": "antiferromagnetic", "kind_of_order_is_decided_in_this_method": true, "net_moment_μB_per_formula_unit": 0.0, "dimensions_of_bonding": 3, "is_polar": false, "nearest_neighbours_Å": {"Co–Ga": 2.44, "Co–Zn": 2.48}, "neighbours": {"Co1": "7 Ga (3 at 2.46, 1 at 2.48 and 3 at 2.49 Å), 1 Zn at 2.50 Å and 6 Co (3 at 2.82 and 3 at 2.85 Å)", "Co2": "5 Ga (1 at 2.44, 3 at 2.45 and 1 at 2.46 Å), 3 Zn at 2.48 Å and 6 Co (3 at 2.85 and 3 at 2.88 Å)", "Zn": "8 Co (6 at 2.48 and 2 at 2.50 Å) and 6 Ga at 2.83 Å", "Ga1": "8 Co (2 at 2.44 and 6 at 2.46 Å) and 6 Ga at 2.87 Å", "Ga2": "8 Co at 2.45 to 2.49 Å, 3 Zn at 2.83 Å and 3 Ga at 2.87 Å"}, "lowest_mixture_of_other_formulas": [{"formula": "CoGa", "space_group": "Pm-3m", "share_of_atoms": 0.75, "formation_energy_eV_per_atom": -0.189, "structure_is_from": "the Materials Project"}, {"formula": "Co2Zn3", "space_group": "P4_132", "share_of_atoms": 0.208, "formation_energy_eV_per_atom": -0.069, "structure_is_from": "our own calculations"}, {"formula": "Co", "share_of_atoms": 0.042}], "energy_above_that_mixture_meV_per_atom": 22}, "structure": {"cell": {"a": 4.03, "c": 19.759}, "sites": [["Co", "6c", 0, 0, 0.1263], ["Co", "6c", 0, 0, 0.3763], ["Zn", "3a", 0, 0, 0], ["Ga", "3b", 0, 0, 0.5], ["Ga", "6c", 0, 0, 0.2519]], "relaxed_in": "r²SCAN", "before_relaxation": {"source": "a guess, made by putting other elements into another crystal's structure, and relaxing or resizing it with learned potentials", "space_group": "R-3m", "cell": {"a": 4.017, "c": 19.7}, "sites": [["Co", "6c", 0, 0, 0.1265], ["Co", "6c", 0, 0, 0.3768], ["Zn", "3a", 0, 0, 0], ["Ga", "3b", 0, 0, 0.5], ["Ga", "6c", 0, 0, 0.2524]]}}, "notes_on_the_results": {"notes": ["Another structure of this formula, one from Alexandria in space group P4/mmm, lies 3 meV per atom above the crystal, which counts as a tie, and has nearly the same volume.", "The relaxed crystal is itself among the listed phases, one built by analogy with a form of Ti₃Co₄Zn.", "DFT often gives a metal weak moments that the real one lacks, so this one's may not be real.", "In its magnetic order, a distortion strains the crystal by up to 1.1%, which is averaged out in the structure that is given.", "Its electrons could fill whole bands, but these overlap the next by at least 1.11 eV."]}, "run_times": {"relaxation_and_ground_state": ["The learned potential PET-OMat, first guess at the structure, which DFT may not use (8 atoms): 8 s on 4 vCPUs (AMD EPYC).", "r²SCAN single point (8 atoms, 108 k-points, spin-polarised): 2.1 min on 4 vCPUs (AMD EPYC).", "r²SCAN relaxation, 6 runs (spin-polarised): from 15 s (8 atoms, 500 k-points, 6 steps) to 33 s (16 atoms, 225 k-points, 6 steps) on 16 vCPUs, summing to 2.3 min.", "r²SCAN single point, 9 runs: from 5 s (8 atoms, 392 k-points, light settings) to 43 s (8 atoms, 392 k-points, spin-polarised, light settings) on 4 vCPUs, summing to 2.9 min.", "r²SCAN single point, 4 runs (16 atoms, spin-polarised): from 17 s (196 k-points, light settings) to 42 s (432 k-points) on 16 vCPUs, summing to 1.7 min.", "r²SCAN single point with band energies (16 atoms, 432 k-points, bands at 282 k-points, spin-polarised): 39 s on 16 vCPUs (AMD EPYC).", "Together these used 95 vCPU-minutes."]}}